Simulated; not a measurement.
{"material": "amorphous Ge₀.₉Zr₀.₁O₂ on monolayer WSe₂", "family": "amorphous insulators on monolayer channels", "design": {"channel": "WSe2", "host": "Ge", "guest": "Zr", "share": 0.1, "nitrogen": 0}, "what": "one periodic stack of amorphous Ge₀.₉Zr₀.₁O₂ and monolayer WSe₂, with two interfaces", "formula": "W12Zr4Ge40H8O92Se24", "method": "A stack is periodic, with one perfect trigonal prismatic sheet of 12 formula units between the two faces of a film of the insulator. The film was melted and quenched alone by the learned potential PET-MAD, with every mass set to 25 u, and four hydrogens on each face, which extra anions balance (two H₂O in an oxide). Restraints kept it within 21 Å, the anions apart, and each hydrogen on an anion near its face. That potential, with D3's dispersion, laid the sheet on the film and set the stack's height. Then r²SCAN+rVV10 relaxed its atoms for up to about eight steps at Γ, and r²SCAN at one other k-point lined up the sheet and the film's middle by the potentials at their atoms. The insulator's edges are medians over 6 cells of the glass alone, which PET-MAD quenched and r²SCAN relaxed. They are from PBE0 with 1/ε∞ of exact exchange, in one snapshot of PET-MAD's zero-point and 300 K vibrations. The sheet is cut from the 2H crystal, as r²SCAN+rVV10 relaxes that. Its edges are the free sheet's in HSE06, each moved as spin–orbit coupling moves r²SCAN's. The code is our DFT code, but for the crystal, the spin–orbit shifts and the glass's ε∞, which are VASP's.", "check_against_measurements": {"summary": "This method failed its check, against 20 barriers for holes by photoemission on MoS₂ and WS₂ of one or more layers. A change of insulator was 1.31 eV off (root mean square), where 0.5 was allowed and predicting no change gives 1.28. The values were 1.0 eV off, and the worst, one each of TiO₂ and ZnO, 2.5 eV. Three changes of channel on silica were 0.95 eV off, against 0.57. Six conduction edges by internal photoemission were from 0.4 eV too low to 1.4 eV too high. These figures are from before hydrogen was tethered to the anions in the melt. The channel's gap, which the barrier for electrons subtracts, is unchecked, as are the density, the permittivity and the bonds.", "properties": {}}, "caveats": ["The barriers rest on the dipoles of the film's faces, which the potential and the assumed amount of hydrogen set, and the standard errors leave that out. The potential feels no long-range field, and nothing keeps a film unpolarised. So a stack's barriers are for the film's middle, between faces whose own can differ by 2 eV. An insulator that is grown on a sheet may meet it quite differently, and its screening of the sheet's gap isn't included.", "A stack has a gap if r²SCAN gives it over 0.3 eV at its one k-point. The others are averaged in, and the mean is unsound if they are the majority.", "By our own rule, a cell is partly crystallised if its cations' strongest Bragg peak is over half a perfect crystal's. Glassy ones have 0.15 to 0.4 of it, and some lie between.", "The hybrid's gaps of these glasses can miss those of real films by about 2 eV either way. Silica's is 9.9 eV against a measured 8.9 (Afanas'ev and Stesmans, 2000).", "The quick quench leaves defects in some films, such as molecules of water, or silicon with under four anions."], "this_stack": {"electron_barrier_ev": 0.408, "hole_barrier_ev": 4.355, "r2scan_gap_at_one_k_point_ev": 1.767}, "mean_of_all_stacks": {"electron_barrier_ev": 0.016, "hole_barrier_ev": 4.746, "percent_with_a_gap": 100.0}, "partly_crystallised": false, "strongest_bragg_peak_of_the_cations": 0.227, "closest_pair_across_without_hydrogen": {"atoms": "Se–O", "angstrom": 3.07}, "hydrogens_on_no_anion": 0, "quench_ps": 13.8, "structure_from_learned_potential": {"lattice_angstrom": [[11.424, 0.0, 0.0], [-5.712, 9.894, 0.0], [0.0, 0.0, 28.304]], "sites_fractional": [["W", 0.1499, 0.6677, 0.0558], ["Se", 0.8164, 0.3342, 0.9978], ["Se", 0.8166, 0.3347, 0.1145], ["W", 0.3158, 0.0002, 0.056], ["Se", 0.9827, 0.6669, 0.997], ["Se", 0.9833, 0.6684, 0.1147], ["W", 0.1495, 0.1679, 0.0555], ["Se", 0.8152, 0.8344, 0.9969], ["Se", 0.8156, 0.8339, 0.1142], ["W", 0.3169, 0.502, 0.0554], ["Se", 0.9829, 0.1679, 0.9969], ["Se", 0.9837, 0.1684, 0.1141], ["W", 0.483, 0.8343, 0.056], ["Se", 0.1499, 0.5015, 0.9968], ["Se", 0.1505, 0.5015, 0.1144], ["W", 0.4828, 0.3346, 0.056], ["Se", 0.1497, 0.0007, 0.9969], ["Se", 0.1481, 0.0001, 0.1137], ["W", 0.6486, 0.6684, 0.0561], ["Se", 0.317, 0.3345, 0.9968], ["Se", 0.3159, 0.335, 0.114], ["W", 0.8159, 0.0012, 0.0558], ["Se", 0.4835, 0.6687, 0.9968], ["Se", 0.4822, 0.6677, 0.1148], ["W", 0.6488, 0.1672, 0.0562], ["Se", 0.3168, 0.8343, 0.9971], ["Se", 0.316, 0.8341, 0.1147], ["W", 0.8166, 0.5019, 0.0563], ["Se", 0.4823, 0.1668, 0.9978], ["Se", 0.4819, 0.1676, 0.1149], ["W", 0.9821, 0.8337, 0.0554], ["Se", 0.6497, 0.5027, 0.9982], ["Se", 0.6492, 0.5015, 0.1149], ["W", 0.9841, 0.335, 0.0557], ["Se", 0.6497, 0.0015, 0.9975], ["Se", 0.6495, 0.0014, 0.1146], ["Ge", 0.7318, 0.2417, 0.5877], ["O", 0.6169, 0.0889, 0.8889], ["Ge", 0.2132, 0.725, 0.3662], ["O", 0.227, 0.3177, 0.7322], ["O", 0.6804, 0.084, 0.6139], ["Ge", 0.6381, 0.2429, 0.869], ["Ge", 0.5156, 0.3226, 0.5452], ["O", 0.8067, 0.1263, 0.8069], ["O", 0.8764, 0.6976, 0.4735], ["O", 0.4839, 0.2163, 0.2651], ["Ge", 0.7595, 0.6354, 0.2954], ["O", 0.3875, 0.4694, 0.4537], ["O", 0.321, 0.1469, 0.7609], ["O", 0.6368, 0.349, 0.9136], ["O", 0.6549, 0.5033, 0.4196], ["Ge", 0.1003, 0.0534, 0.2395], ["O", 0.4101, 0.4868, 0.3669], ["O", 0.3004, 0.7629, 0.7303], ["O", 0.3798, 0.8559, 0.3774], ["O", 0.0561, 0.3685, 0.8046], ["Ge", 0.4324, 0.2781, 0.7985], ["Ge", 0.1743, 0.1519, 0.7478], ["O", 0.8813, 0.0218, 0.6461], ["O", 0.7505, 0.1364, 0.2354], ["Zr", 0.5527, 0.6202, 0.4243], ["Ge", 0.7832, 0.6196, 0.6559], ["O", 0.0702, 0.0205, 0.7119], ["O", 0.1222, 0.6825, 0.8117], ["O", 0.87, 0.8374, 0.5565], ["O", 0.8966, 0.9466, 0.8662], ["O", 0.9173, 0.646, 0.2938], ["O", 0.8598, 0.3614, 0.6248], ["O", 0.4931, 0.1967, 0.8356], ["O", 0.13, 0.6335, 0.6384], ["Ge", 0.0637, 0.8051, 0.2998], ["Ge", 0.5256, 0.6575, 0.6443], ["Ge", 0.7973, 0.8761, 0.236], ["O", 0.2108, 0.3693, 0.6335], ["O", 0.8158, 0.3466, 0.7547], ["O", 0.019, 0.3448, 0.4765], ["Ge", 0.5052, 0.8369, 0.3494], ["O", 0.5724, 0.7831, 0.3928], ["O", 0.6201, 0.4756, 0.2995], ["O", 0.0226, 0.5061, 0.553], ["O", 0.2105, 0.5694, 0.3641], ["O", 0.14, 0.4893, 0.7119], ["O", 0.4218, 0.6141, 0.5944], ["Ge", 0.7188, 0.997, 0.6553], ["Ge", 0.7425, 0.4513, 0.7528], ["O", 0.5954, 0.8276, 0.6554], ["O", 0.2247, 0.4228, 0.5345], ["O", 0.1095, 0.1333, 0.2934], ["O", 0.9018, 0.0235, 0.3817], ["O", 0.0722, 0.927, 0.6261], ["Ge", 0.8233, 0.8135, 0.4972], ["O", 0.2336, 0.416, 0.2902], ["O", 0.0895, 0.7899, 0.5422], ["Ge", 0.8829, 0.3028, 0.8033], ["O", 0.2373, 0.1665, 0.2054], ["O", 0.1093, 0.9063, 0.2488], ["Ge", 0.8819, 0.9, 0.3441], ["O", 0.6105, 0.9787, 0.3155], ["Ge", 0.003, 0.703, 0.7806], ["O", 0.0323, 0.8941, 0.3436], ["O", 0.3321, 0.3358, 0.8261], ["O", 0.6358, 0.5989, 0.6302], ["O", 0.1941, 0.7723, 0.3078], ["O", 0.3772, 0.8357, 0.8631], ["O", 0.8973, 0.4883, 0.4692], ["Ge", 0.3188, 0.4403, 0.5841], ["O", 0.1466, 0.0654, 0.5421], ["Ge", 0.1556, 0.6482, 0.6998], ["O", 0.2031, 0.9464, 0.4633], ["O", 0.6296, 0.2749, 0.3568], ["O", 0.8483, 0.7729, 0.6868], ["Ge", 0.8712, 0.2844, 0.2636], ["Ge", 0.6252, 0.3248, 0.2986], ["O", 0.948, 0.992, 0.2064], ["O", 0.5752, 0.3982, 0.7689], ["O", 0.5565, 0.9059, 0.7986], ["Ge", 0.5741, 0.3185, 0.4073], ["Ge", 0.9433, 0.951, 0.8062], ["Ge", 0.0467, 0.9018, 0.5659], ["O", 0.1437, 0.279, 0.38], ["O", 0.6558, 0.7216, 0.4805], ["O", 0.4214, 0.5689, 0.6929], ["Ge", 0.7146, 0.9915, 0.7684], ["O", 0.6466, 0.8707, 0.2202], ["Ge", 0.1055, 0.2706, 0.3179], ["O", 0.8841, 0.6157, 0.6101], ["Ge", 0.5503, 0.9281, 0.8632], ["O", 0.9487, 0.2619, 0.3133], ["O", 0.7519, 0.7249, 0.346], ["Ge", 0.2403, 0.0981, 0.49], ["O", 0.0248, 0.8593, 0.7973], ["O", 0.7431, 0.4842, 0.6932], ["Ge", 0.2137, 0.3972, 0.8281], ["O", 0.9996, 0.375, 0.2227], ["O", 0.7066, 0.0496, 0.7129], ["O", 0.7826, 0.3685, 0.2751], ["O", 0.0239, 0.6731, 0.7207], ["O", 0.7546, 0.7068, 0.2403], ["O", 0.8361, 0.9492, 0.2919], ["O", 0.6281, 0.8506, 0.8921], ["O", 0.3146, 0.5663, 0.8124], ["Zr", 0.0965, 0.7424, 0.474], ["Zr", 0.3118, 0.7328, 0.8008], ["Ge", 0.8377, 0.3058, 0.4733], ["O", 0.9081, 0.9773, 0.4748], ["O", 0.0709, 0.1202, 0.7981], ["Ge", 0.3036, 0.3344, 0.4135], ["Zr", 0.9702, 0.142, 0.4371], ["Ge", 0.6155, 0.9827, 0.2536], ["O", 0.6506, 0.4761, 0.5221], ["O", 0.5867, 0.2581, 0.5849], ["O", 0.186, 0.1951, 0.4543], ["O", 0.7985, 0.8977, 0.771], ["Ge", 0.1272, 0.4875, 0.5121], ["O", 0.8329, 0.5874, 0.7917], ["O", 0.4142, 0.2082, 0.5008], ["Ge", 0.9768, 0.5304, 0.6086], ["Ge", 0.9616, 0.9348, 0.6659], ["O", 0.4021, 0.2566, 0.3996], ["Ge", 0.755, 0.5107, 0.4728], ["O", 0.0905, 0.7166, 0.402], ["O", 0.1981, 0.6412, 0.4824], ["O", 0.1687, 0.3601, 0.8882], ["O", 0.8076, 0.3421, 0.8508], ["O", 0.4651, 0.9752, 0.2337], ["O", 0.6634, 0.307, 0.4558], ["O", 0.8159, 0.1787, 0.4341], ["O", 0.4088, 0.3555, 0.5793], ["Ge", 0.3264, 0.5462, 0.3302], ["Ge", 0.2512, 0.4393, 0.6902], ["O", 0.4381, 0.7046, 0.3057], ["O", 0.7797, 0.2359, 0.5296], ["H", 0.4786, 0.1313, 0.2557], ["H", 0.3185, 0.2074, 0.2248], ["H", 0.9613, 0.3819, 0.193], ["H", 0.3855, 0.9033, 0.2489], ["H", 0.9499, 0.0374, 0.8784], ["H", 0.2368, 0.3473, 0.9036], ["H", 0.7228, 0.8872, 0.8832], ["H", 0.724, 0.4304, 0.9127]]}, "structure_after_r2scan": {"lattice_angstrom": [[11.424, 0.0, 0.0], [-5.712, 9.894, 0.0], [0.0, 0.0, 28.304]], "sites_fractional": [["W", 0.1133, 0.6604, 0.0576], ["Se", 0.7813, 0.3262, 0.9995], ["Se", 0.7807, 0.3267, 0.1171], ["W", 0.281, 0.9934, 0.0577], ["Se", 0.9464, 0.6593, 0.9985], ["Se", 0.9472, 0.6602, 0.1171], ["W", 0.1134, 0.1601, 0.0576], ["Se", 0.7795, 0.8266, 0.9989], ["Se", 0.7797, 0.8257, 0.1167], ["W", 0.2812, 0.4943, 0.0574], ["Se", 0.9467, 0.1598, 0.9986], ["Se", 0.9479, 0.1605, 0.1171], ["W", 0.4468, 0.8262, 0.058], ["Se", 0.1136, 0.4936, 0.9986], ["Se", 0.1148, 0.4946, 0.1163], ["W", 0.447, 0.3261, 0.0578], ["Se", 0.1134, 0.9929, 0.9986], ["Se", 0.1133, 0.9921, 0.1158], ["W", 0.6125, 0.6601, 0.0581], ["Se", 0.2809, 0.3268, 0.9987], ["Se", 0.2804, 0.3276, 0.1164], ["W", 0.7808, 0.9939, 0.0581], ["Se", 0.4474, 0.6607, 0.9984], ["Se", 0.4462, 0.6598, 0.1172], ["W", 0.6131, 0.1598, 0.058], ["Se", 0.2808, 0.8266, 0.9986], ["Se", 0.28, 0.8266, 0.1169], ["W", 0.7807, 0.4937, 0.0581], ["Se", 0.4471, 0.1595, 0.9987], ["Se", 0.4466, 0.1597, 0.1171], ["W", 0.9462, 0.8255, 0.0576], ["Se", 0.6135, 0.4945, 0.9995], ["Se", 0.6132, 0.493, 0.1171], ["W", 0.9478, 0.3264, 0.0579], ["Se", 0.6136, 0.9932, 0.9992], ["Se", 0.6137, 0.9936, 0.1168], ["Ge", 0.7445, 0.2482, 0.5869], ["O", 0.6259, 0.093, 0.8871], ["Ge", 0.2164, 0.7196, 0.3672], ["O", 0.2365, 0.3343, 0.7395], ["O", 0.6888, 0.0905, 0.6134], ["Ge", 0.6436, 0.2465, 0.8681], ["Ge", 0.5299, 0.3307, 0.5442], ["O", 0.821, 0.1353, 0.8065], ["O", 0.8935, 0.6971, 0.4739], ["O", 0.4815, 0.2052, 0.2681], ["Ge", 0.7531, 0.6238, 0.2987], ["O", 0.4076, 0.4763, 0.4517], ["O", 0.3315, 0.1588, 0.7573], ["O", 0.6228, 0.3454, 0.9105], ["O", 0.6693, 0.5009, 0.4182], ["Ge", 0.0976, 0.0416, 0.24], ["O", 0.4171, 0.4856, 0.3653], ["O", 0.316, 0.7758, 0.7249], ["O", 0.3822, 0.8547, 0.3758], ["O", 0.067, 0.3785, 0.8049], ["Ge", 0.4428, 0.2837, 0.7978], ["Ge", 0.1828, 0.1632, 0.749], ["O", 0.8772, 0.0078, 0.6386], ["O", 0.7659, 0.1306, 0.2345], ["Zr", 0.5711, 0.6256, 0.4187], ["Ge", 0.7992, 0.6308, 0.6579], ["O", 0.0737, 0.064, 0.7058], ["O", 0.1376, 0.6938, 0.8057], ["O", 0.8833, 0.8415, 0.5549], ["O", 0.8985, 0.9214, 0.8633], ["O", 0.9104, 0.6344, 0.298], ["O", 0.8739, 0.3694, 0.6232], ["O", 0.5036, 0.1948, 0.8306], ["O", 0.1451, 0.6384, 0.6343], ["Ge", 0.058, 0.7932, 0.302], ["Ge", 0.5377, 0.6676, 0.647], ["Ge", 0.7935, 0.8624, 0.2361], ["O", 0.2323, 0.3698, 0.6378], ["O", 0.8268, 0.3549, 0.7553], ["O", 0.0327, 0.3477, 0.4771], ["Ge", 0.5073, 0.8372, 0.3468], ["O", 0.5761, 0.7861, 0.3908], ["O", 0.6181, 0.462, 0.3043], ["O", 0.0278, 0.517, 0.5494], ["O", 0.2178, 0.5659, 0.3657], ["O", 0.152, 0.4991, 0.7099], ["O", 0.4316, 0.6196, 0.5975], ["Ge", 0.7265, 0.0019, 0.6543], ["Ge", 0.7526, 0.4583, 0.7533], ["O", 0.5943, 0.8359, 0.6589], ["O", 0.2305, 0.4256, 0.5392], ["O", 0.1078, 0.1237, 0.2941], ["O", 0.9028, 0.0208, 0.3815], ["O", 0.0827, 0.9323, 0.6268], ["Ge", 0.8416, 0.8158, 0.4951], ["O", 0.2377, 0.4107, 0.2903], ["O", 0.1042, 0.7967, 0.544], ["Ge", 0.8941, 0.3119, 0.8044], ["O", 0.2368, 0.1528, 0.2067], ["O", 0.1027, 0.8931, 0.2512], ["Ge", 0.8778, 0.892, 0.3455], ["O", 0.6088, 0.9785, 0.3124], ["Ge", 0.0174, 0.7125, 0.7748], ["O", 0.0261, 0.8825, 0.3459], ["O", 0.3437, 0.3408, 0.8265], ["O", 0.6563, 0.6213, 0.6316], ["O", 0.1865, 0.7573, 0.3093], ["O", 0.3863, 0.841, 0.8583], ["O", 0.9085, 0.4858, 0.4662], ["Ge", 0.3319, 0.4456, 0.5871], ["O", 0.1616, 0.0726, 0.5431], ["Ge", 0.171, 0.658, 0.6957], ["O", 0.2168, 0.9514, 0.4643], ["O", 0.6363, 0.2647, 0.3581], ["O", 0.8699, 0.7835, 0.6901], ["Ge", 0.8773, 0.28, 0.2639], ["Ge", 0.626, 0.3126, 0.3], ["O", 0.9449, 0.9796, 0.2076], ["O", 0.5878, 0.4103, 0.7706], ["O", 0.5692, 0.919, 0.7952], ["Ge", 0.585, 0.3152, 0.4078], ["Ge", 0.9526, 0.9516, 0.8041], ["Ge", 0.0594, 0.9086, 0.5664], ["O", 0.153, 0.2748, 0.3798], ["O", 0.6779, 0.7275, 0.4743], ["O", 0.4374, 0.5759, 0.6958], ["Ge", 0.7294, 0.0036, 0.7672], ["O", 0.6446, 0.8607, 0.2202], ["Ge", 0.1095, 0.2646, 0.3175], ["O", 0.8958, 0.6243, 0.611], ["Ge", 0.5595, 0.9341, 0.8607], ["O", 0.9534, 0.2578, 0.3146], ["O", 0.7453, 0.7144, 0.3502], ["Ge", 0.2528, 0.1033, 0.4905], ["O", 0.0425, 0.8739, 0.7851], ["O", 0.749, 0.4901, 0.6933], ["Ge", 0.2294, 0.4092, 0.8256], ["O", 0.0124, 0.3792, 0.2269], ["O", 0.7327, 0.0662, 0.7112], ["O", 0.7811, 0.3566, 0.2749], ["O", 0.035, 0.6773, 0.7152], ["O", 0.7457, 0.6921, 0.2437], ["O", 0.8295, 0.9341, 0.2928], ["O", 0.631, 0.8488, 0.8879], ["O", 0.3285, 0.5742, 0.8049], ["Zr", 0.1129, 0.7467, 0.4763], ["Zr", 0.3272, 0.7423, 0.7957], ["Ge", 0.8501, 0.3058, 0.473], ["O", 0.9362, 0.9787, 0.4727], ["O", 0.0804, 0.122, 0.7997], ["Ge", 0.3179, 0.3387, 0.4128], ["Zr", 0.9855, 0.143, 0.4356], ["Ge", 0.6216, 0.9818, 0.2503], ["O", 0.6661, 0.482, 0.5207], ["O", 0.6009, 0.2664, 0.5839], ["O", 0.2012, 0.2024, 0.455], ["O", 0.8084, 0.9051, 0.7696], ["Ge", 0.1378, 0.4904, 0.5128], ["O", 0.8491, 0.6005, 0.7889], ["O", 0.427, 0.2138, 0.5008], ["Ge", 0.988, 0.539, 0.6066], ["Ge", 0.9715, 0.9438, 0.6654], ["O", 0.4138, 0.258, 0.3994], ["Ge", 0.769, 0.5116, 0.4711], ["O", 0.0992, 0.7159, 0.405], ["O", 0.2148, 0.6453, 0.4837], ["O", 0.1937, 0.3906, 0.8863], ["O", 0.8142, 0.3487, 0.8509], ["O", 0.4789, 0.9849, 0.2281], ["O", 0.6737, 0.3041, 0.4566], ["O", 0.8299, 0.1769, 0.4351], ["O", 0.4265, 0.367, 0.5788], ["Ge", 0.33, 0.5433, 0.3294], ["Ge", 0.2664, 0.4479, 0.6935], ["O", 0.4397, 0.7013, 0.3045], ["O", 0.7947, 0.2385, 0.5297], ["H", 0.4817, 0.1269, 0.2538], ["H", 0.3165, 0.1968, 0.2268], ["H", 0.9854, 0.3922, 0.1959], ["H", 0.3944, 0.9048, 0.236], ["H", 0.9682, 0.9825, 0.8848], ["H", 0.2585, 0.3739, 0.9024], ["H", 0.7265, 0.8834, 0.8813], ["H", 0.7088, 0.4249, 0.9171]]}, "definitions": "The barrier for holes is the channel's valence edge less the insulator's, and that for electrons is the insulator's conduction edge less the channel's. By our own rule, the glass's valence edge passes over one filled level for every 20 anions, which in oxides usually puts it 0.2 to 0.7 eV under the highest, and with nitrogen can put it further. Its conduction edge passes over up to as many empty levels that are spread over fewer than ten atoms.", "run_times": ["r²SCAN and HSE06 on the channel in our DFT code, 2 runs (3 to 12 atoms): 24 to 45 s each on 16 vCPUs (AMD EPYC, Intel Xeon).", "melt, quench and vibrations of the glass with PET-MAD, 6 runs (114 atoms): 2,086 to 2,244 s each on 4 vCPUs (AMD EPYC).", "r²SCAN relaxation of the glass in our DFT code, 6 runs (114 atoms): 181 to 609 s each on 16 vCPUs (AMD EPYC, Intel Xeon).", "levels of the glass in our DFT code, once with HSE06 and twice with dielectric-dependent PBE0, 6 runs (114 atoms): 412 to 1,887 s each on 16 vCPUs (AMD EPYC, Intel Xeon).", "melt and quench of the film with PET-MAD, 16 runs (144 atoms): 1,118 to 3,330 s each on 4 vCPUs (AMD EPYC, Intel Xeon).", "relaxation of the sheet on the film with PET-MAD and D3, 16 runs (180 atoms): 287 to 1,591 s each on 4 vCPUs (AMD EPYC, Intel Xeon).", "r²SCAN+rVV10 relaxation of the stack in our DFT code, 16 runs (180 atoms): 99 to 253 s each on 16 vCPUs (AMD EPYC, Intel Xeon)."]}